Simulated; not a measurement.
{"formula": "CaMnF5", "space_group": "C2/c", "property": "Bader charges", "method": {"name": "r²SCAN+U (U = 1.7 eV on Mn), with Bader's analysis of the density", "program": "our DFT code", "known_error": "In our tests on over 100 crystals, our DFT code's and VASP's mean charges of an element differed by 0.01 e in the median, and by about 0.3 e at most, in perchlorates, where our DFT code's match a calculation with all the electrons."}, "notes": ["Sites are numbered by element in the order of the structure's list, and are given only where an element's atoms differ by 0.05 e or more.", "A Bader charge is not an oxidation state: in a salt it's usually smaller, and in an alloy it also counts how the atoms share the space.", "Our own script averages the atoms' charges, and gives any maximum of the density on a bond between two like atoms of a non-metal or metalloid to those atoms.", "The remaining notes are on the crystal's structure and ground state.", "In our tests on five chlorides and bromides, the gap in r²SCAN with a U was up to 1.5 eV too narrow. We have tested no fluoride, whose gap may be several eV too narrow.", "r²SCAN+U can choose the wrong magnetic order, or give one to a crystal that really has none."], "structure": {"cell": {"a": 9.008, "b": 6.377, "c": 7.876, "beta": 116.19}, "sites": [["Ca", "4e", 0, 0.4552, 0.25], ["Mn", "4a", 0, 0, 0], ["F", "4e", 0, 0.0946, 0.25], ["F", "8f", 0.0103, 0.2971, 0.9681], ["F", "8f", 0.2253, 0.0161, 0.6167]], "relaxed_in": "r²SCAN+U (U = 1.7 eV on Mn)", "starting_structure": "a measured one from the Crystallography Open Database"}, "values": {"mean_charges_e": {"Ca": 1.72, "Mn": 2.07, "F": -0.76}, "charges_of_unlike_sites_e": {"F1": -0.8, "F2": -0.77, "F3": -0.73}, "mean_basin_volumes_Å3": {"Ca": 11.8, "Mn": 7.5, "F": 16.2}}, "ground_state": {"method": "r²SCAN+U", "program": "our DFT code", "energy_above_hull_meV_per_atom": 0, "magnetic_order": "antiferromagnetic"}, "notes_on_the_results": {"notes": ["The remaining notes are on the crystal's structure and ground state.", "The crystal's relaxation began in space group P2/c with 28 atoms in the primitive cell, and ended within 0.03 Å of the higher symmetry of space group C2/c."]}, "run_times": {"this_property": ["Our DFT code, r²SCAN+U single point with Bader charges (28 atoms, 100 k-points, spin-polarised): 29 s on 16 vCPUs (AMD EPYC)."]}}